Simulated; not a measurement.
{"formula": "PdIrSe6", "space_group": "P-1", "property": "orbital make-up of the electronic states", "method": {"name": "r²SCAN+rVV10, with Löwdin's projections of the states", "program": "our DFT code", "known_error": "In our tests on 61 crystals, our DFT code and VASP agreed within 0.05 eV on a centre and 1 point on a share nine times in ten, but another choice of orbitals often changes a share by 10 to 60% of itself, and typically moves a centre by 0.1 eV, or by 0.3 for an early metal's d and 0.7 for a metal's p."}, "notes": ["Our DFT code projects the states on free atoms' orbitals, made orthogonal by Löwdin's method, and our own script averages over energy, so counts and shares are approximate.", "A shell's centre is the mean energy of the middle 80% of its filled states, over all its element's atoms, and its marks are the means around their 10% and 90% points. Its count includes its share of the bonds, so a formally empty shell has one too.", "Energies are from the valence-band top, and states are counted down to −12 eV, or −17 for Se 4p. A shell may have gaps between its marks, so its centre is a mean and needn't be a level. Weight in a distant band can pull a mark far out, and the centre too.", "The shares of the highest filled and the lowest empty state are means over any states that are degenerate with them. Those within 0.3 eV can differ, since a flatter band nearby can outweigh that state.", "The rest of the states lies in shells that aren't named, such as most elements' outer s, or in no orbital, as between the atoms. Most metals' empty p shells aren't projected on, so their neighbours' counts and shares take in part of that weight.", "These states are calculated without spin–orbit coupling, which would split Ir 5d and Se 4p.", "The remaining notes are on the crystal's structure and ground state.", "r²SCAN+rVV10 can choose the wrong magnetic order, or give one to a crystal that really has none."], "caution": "The crystal's structure or ground state is in some doubt; see the notes after the results.", "structure": {"cell": {"a": 5.903, "b": 5.888, "c": 5.911, "alpha": 100.33, "beta": 113.24, "gamma": 91.11}, "sites": [["Pd", "1a", 0, 0, 0], ["Ir", "1e", 0.5, 0.5, 0], ["Se", "2i", 0.0601, 0.3556, 0.8666], ["Se", "2i", 0.329, 0.8594, 0.8666], ["Se", "2i", 0.4416, 0.3426, 0.5634]], "relaxed_in": "r²SCAN+rVV10", "starting_structure": "a calculated one from the Alexandria database"}, "values": {"filled_shells": {"Pd 4d": {"electrons_per_atom": 9.0, "centre_eV": -2.76, "lower_mark_eV": -5.1, "upper_mark_eV": -1.3}, "Ir 5d": {"electrons_per_atom": 7.6, "centre_eV": -3.23, "lower_mark_eV": -5.7, "upper_mark_eV": -1.2}, "Se 4p": {"electrons_per_atom": 4.2, "centre_eV": -3.63, "lower_mark_eV": -6.7, "upper_mark_eV": -0.9}}, "shares_within_0.3_eV_of_the_valence_band_top_percent": {"Se 4p": 76, "Ir 5d": 17, "Pd 4d": 5, "the rest": 3}, "shares_within_0.3_eV_of_the_conduction_band_bottom_percent": {"Se 4p": 78, "Ir 5d": 15, "Pd 4d": 4, "the rest": 3}, "shares_of_the_highest_filled_state_percent": {"Se 4p": 79, "Ir 5d": 15, "Pd 4d": 3, "the rest": 2}, "shares_of_the_lowest_empty_state_percent": {"Se 4p": 75, "Ir 5d": 17, "Pd 4d": 4, "the rest": 4}}, "ground_state": {"method": "r²SCAN+rVV10", "program": "our DFT code", "energy_above_hull_meV_per_atom": 40, "magnetic_order": "antiferromagnetic"}, "notes_on_the_results": {"notes": ["The remaining notes are on the crystal's structure and ground state.", "The ground state's band edges weren't searched for again with spin–orbit coupling, so its gap with that may be too wide.", "In r²SCAN+rVV10, a gap as narrow as this crystal's is often half the real one, or less."]}, "run_times": {"this_property": ["Our DFT code, r²SCAN+rVV10 single point with density of states (16 atoms, 75 k-points, 600-point k-mesh for the density of states, spin-polarised): 1.9 min on 16 vCPUs (AMD EPYC)."]}}